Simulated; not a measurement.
{"material": "amorphous Al₄₄Hf₂₈La₂₂Zr₆ oxynitride with 43% N", "family": "amorphous high-κ oxides", "design": {"base": "Al", "second": "La", "second_percent": 22, "third": "Zr", "third_percent": 6, "fourth": "Hf", "fourth_percent": 28, "nitrogen": 43}, "nominal_atomic_percent": {"Al": 18.53, "Hf": 11.79, "La": 9.27, "N": 24.89, "O": 32.99, "Zr": 2.53}, "method": "One cell of this glass, which learned potentials quenched from the melt and DFT then relaxed. One cell's values scatter about the glass's. Springs kept the hot anions from pairing. So fast a quench leaves more disorder than a real glass has, and the composition may really crystallise or unmix. VASP then calculated the cells in r²SCAN+rVV10 at one k-point, without spin. A cell counts as relaxed if no force is over 0.15 eV/Å. A learned potential proposes how the ions follow a strain or a field, and directions in which it slides are pinned. That can leave one cell's modulus a fifth too high. The moduli are Voigt's averages, an upper bound. Neighbours are counted within 1.32 times the cation's usual distance to its three nearest anions, and their means are over the cations. The mean bond length averages each kind of bond's median. The formation energy is from the elements' crystals and molecules, whose runs had their own cutoff and k-meshes, with no correction. The electrons' responses are plain r²SCAN's. The spectrum is of independent electrons on a finer mesh, with the empty bands raised by HSE06's shift. Tauc's line is fitted where α is 30,000 to 200,000 per cm, and no gap is given where it ends well below the cells' lowest transitions. The index is at 633 nm, from ε∞ in a finite field, with that spectrum's dispersion.", "check_against_measurements": {"summary": "Against measurements on dense films and bulk glasses of oxides and oxynitrides, this method's mean error, and its root-mean-square error in a change, were: density 1% low and 5% (45 cases); Young's modulus 18% low and 21% (29 cases); index 1% high and 3% (34 cases); dielectric constant κ 3% low and 37% (76 cases); Tauc gap 13% low and 23% (31 cases, and 1 with no value). Over amorphous materials of all sorts, they were 1% high and 2% for 50 bond lengths, and 1% high and 13% for 53 coordination numbers. No formation energy or thermal conductivity was compared.", "properties": {"density": {"bar": "met", "least_change_taken_as_resolved": "12%"}, "Young's modulus": {"bar": "missed, with an error in a change of 21% (23% among films), against a bar of 11% and 64% for predicting no change", "least_change_taken_as_resolved": "26%"}, "refractive index": {"bar": "missed, with an error in a change of 4.1% among films, against a bar of 3.5% and 19% for predicting no change", "least_change_taken_as_resolved": "7%"}, "dielectric constant κ": {"bar": "missed, with an error in a change of 37% (45% among films), against a bar of 15% and 90% for predicting no change", "least_change_taken_as_resolved": "57%"}, "Tauc gap": {"bar": "missed, with an error in a change of 23%, against a bar of 9% and 39% for predicting no change", "least_change_taken_as_resolved": "26%"}, "mean bond length": {"bar": "missed, with an error in a change of 2.7% among films, against a bar of 2% and 22% for predicting no change", "least_change_taken_as_resolved": "4%"}, "mean coordination number": {"bar": "missed, with an error in a change of 13% (15% among films), against a bar of 10% and 69% for predicting no change", "least_change_taken_as_resolved": "17%"}}}, "atoms_in_the_cell": {"Al": 19, "Hf": 12, "La": 10, "N": 25, "O": 34, "Zr": 2}, "density_g_per_cm3": 6.244, "youngs_modulus_gpa": 130.748, "mean_coordination": 5.233, "mean_bond_length_angstrom": 2.167, "formation_energy_ev_per_atom": -2.625, "static_dielectric_constant": 21.157, "refractive_index": 2.199, "tauc_gap_ev": 3.474, "bulk_modulus_gpa": 108.831, "shear_modulus_gpa": 50.297, "electronic_dielectric_constant": 4.603, "hse06_gap_between_levels_at_gamma_ev": 3.305, "failures": [], "structure_from_the_learned_potential": {"cubic_cell_side_angstrom": 11.101, "positions_angstrom": {"Al": [[0.076, 4.463, 2.501], [3.754, 6.972, 8.651], [5.435, 3.054, 7.484], [0.403, 7.583, 0.459], [2.685, 5.306, 1.734], [6.176, 10.48, 9.143], [10.515, 9.931, 9.48], [8.019, 1.279, 7.077], [2.267, 7.53, 6.31], [2.449, 9.51, 9.877], [8.054, 8.225, 8.794], [5.421, 8.232, 3.69], [1.686, 10.506, 7.487], [9.533, 3.946, 8.125], [5.709, 8.161, 6.816], [1.468, 7.363, 3.383], [8.666, 0.591, 0.987], [2.948, 2.558, 2.498], [6.865, 6.053, 8.974]], "Hf": [[8.739, 3.208, 2.354], [4.78, 4.469, 10.511], [6.338, 5.624, 2.201], [2.278, 10.176, 4.086], [5.778, 2.777, 4.531], [0.406, 7.254, 8.556], [10.645, 1.556, 9.375], [0.827, 4.05, 10.836], [9.511, 7.163, 2.897], [7.651, 8.67, 0.638], [11.027, 4.988, 5.35], [7.51, 3.015, 9.948]], "La": [[3.492, 1.45, 10.072], [7.629, 5.833, 5.512], [5.1, 0.147, 1.739], [10.519, 9.077, 5.927], [4.801, 0.046, 6.384], [10.772, 1.571, 4.695], [7.926, 10.553, 3.946], [2.234, 3.939, 7.632], [0.627, 10.943, 1.32], [3.74, 8.076, 1.136]], "N": [[1.639, 8.375, 4.84], [1.733, 3.812, 1.967], [8.965, 0.403, 5.774], [5.578, 6.388, 4.175], [9.394, 1.221, 2.617], [0.129, 3.658, 8.889], [5.62, 2.99, 9.302], [8.357, 5.742, 2.215], [8.28, 4.803, 9.2], [10.128, 3.742, 3.839], [6.176, 7.834, 1.919], [7.41, 10.489, 1.549], [0.126, 0.064, 8.169], [7.16, 7.2, 7.449], [4.03, 9.395, 3.197], [5.051, 5.829, 9.129], [9.643, 7.962, 1.046], [1.448, 8.683, 7.509], [0.74, 8.841, 10.22], [7.601, 7.161, 10.246], [8.825, 2.208, 8.481], [9.933, 0.094, 10.763], [10.178, 4.098, 0.917], [6.92, 3.787, 3.357], [0.118, 6.137, 3.435]], "O": [[1.292, 8.409, 1.931], [5.982, 8.989, 5.251], [2.15, 6.208, 8.448], [7.572, 9.646, 9.741], [6.744, 2.476, 6.357], [4.13, 2.236, 1.206], [3.918, 3.473, 3.845], [2.374, 0.956, 2.991], [6.722, 4.601, 0.328], [3.958, 2.099, 7.31], [9.35, 4.472, 6.439], [5.815, 0.843, 4.113], [7.881, 2.141, 0.589], [2.395, 11.0, 5.915], [2.856, 3.902, 10.11], [8.802, 8.056, 4.546], [10.829, 6.656, 6.698], [5.091, 4.336, 6.19], [5.307, 0.06, 10.468], [0.894, 3.372, 5.892], [2.182, 5.754, 5.763], [6.639, 0.483, 7.868], [0.256, 10.465, 3.813], [10.762, 6.288, 10.273], [4.371, 5.45, 1.222], [1.037, 1.938, 10.833], [2.933, 10.745, 8.677], [9.732, 8.646, 8.427], [2.811, 10.39, 0.326], [2.926, 6.374, 3.123], [4.046, 7.375, 6.834], [1.685, 6.194, 0.592], [3.598, 8.192, 9.886], [5.35, 9.433, 7.951]], "Zr": [[8.937, 5.785, 0.038], [3.958, 5.36, 4.78]]}}, "structure_relaxed_by_dft": {"cubic_cell_side_angstrom": 11.084, "positions_angstrom": {"Al": [[0.075, 4.443, 2.486], [3.767, 6.963, 8.624], [5.426, 3.027, 7.487], [0.412, 7.581, 0.452], [2.688, 5.294, 1.733], [6.154, 10.467, 9.128], [10.512, 9.914, 9.469], [7.996, 1.283, 7.083], [2.242, 7.496, 6.317], [2.456, 9.504, 9.87], [8.028, 8.23, 8.769], [5.421, 8.225, 3.672], [1.697, 10.486, 7.476], [9.515, 3.934, 8.119], [5.709, 8.136, 6.775], [1.457, 7.339, 3.377], [8.66, 0.593, 1.0], [2.935, 2.563, 2.503], [6.87, 6.044, 8.938]], "Hf": [[8.722, 3.201, 2.356], [4.784, 4.471, 10.499], [6.329, 5.612, 2.194], [2.269, 10.139, 4.059], [5.747, 2.809, 4.549], [0.391, 7.238, 8.533], [10.634, 1.553, 9.375], [0.83, 4.101, 10.798], [9.501, 7.158, 2.882], [7.649, 8.675, 0.624], [11.038, 4.963, 5.349], [7.492, 2.999, 9.95]], "La": [[3.466, 1.46, 10.058], [7.658, 5.804, 5.507], [5.093, 0.157, 1.738], [10.492, 9.101, 5.928], [4.787, 0.028, 6.371], [10.746, 1.555, 4.687], [7.874, 10.542, 3.974], [2.26, 3.915, 7.606], [0.619, 10.939, 1.325], [3.726, 8.054, 1.126]], "N": [[1.646, 8.349, 4.833], [1.721, 3.806, 1.947], [8.938, 0.373, 5.79], [5.575, 6.395, 4.179], [9.415, 1.23, 2.609], [0.136, 3.665, 8.864], [5.603, 2.975, 9.308], [8.361, 5.71, 2.211], [8.257, 4.788, 9.178], [10.107, 3.747, 3.841], [6.183, 7.818, 1.916], [7.415, 10.473, 1.578], [0.147, 0.076, 8.166], [7.165, 7.192, 7.422], [4.03, 9.397, 3.17], [5.057, 5.809, 9.093], [9.637, 7.916, 1.013], [1.419, 8.679, 7.482], [0.751, 8.824, 10.197], [7.587, 7.156, 10.226], [8.812, 2.199, 8.485], [9.913, 0.083, 10.753], [10.16, 4.097, 0.899], [6.914, 3.807, 3.379], [0.102, 6.117, 3.41]], "O": [[1.286, 8.406, 1.94], [5.97, 9.006, 5.229], [2.156, 6.224, 8.394], [7.551, 9.643, 9.735], [6.742, 2.49, 6.356], [4.121, 2.241, 1.212], [3.899, 3.499, 3.822], [2.337, 0.967, 3.007], [6.723, 4.578, 0.334], [3.933, 2.086, 7.333], [9.35, 4.431, 6.428], [5.775, 0.871, 4.136], [7.866, 2.133, 0.616], [2.406, 10.945, 5.895], [2.856, 3.925, 10.086], [8.786, 8.035, 4.534], [10.795, 6.629, 6.688], [5.032, 4.289, 6.178], [5.291, 0.039, 10.469], [0.912, 3.333, 5.873], [2.141, 5.732, 5.747], [6.598, 0.517, 7.876], [0.226, 10.423, 3.815], [10.774, 6.253, 10.255], [4.372, 5.45, 1.219], [1.054, 1.942, 10.79], [2.95, 10.717, 8.658], [9.717, 8.64, 8.426], [2.8, 10.387, 0.332], [2.916, 6.359, 3.12], [4.042, 7.348, 6.798], [1.699, 6.203, 0.597], [3.598, 8.18, 9.864], [5.367, 9.404, 7.924]], "Zr": [[8.921, 5.78, 0.025], [3.939, 5.38, 4.781]]}}, "run_times": ["melt and quench on the learned potential PET-MAD-S 1.6 (with VASP's single points, to correct its pressure), 6 runs (97 to 102 atoms): 4,643 to 4,968 s each on 4 vCPUs (Intel Xeon).", "r²SCAN+rVV10 relaxation in VASP, 6 runs (97 to 102 atoms): 280 to 1,202 s each on 16 vCPUs (AMD EPYC, Intel Xeon).", "r²SCAN response to a field in VASP, 4 runs (100 to 102 atoms): 1,619 to 2,614 s each on 16 vCPUs (AMD EPYC, Intel Xeon).", "r²SCAN+rVV10 force constants in VASP, 4 runs (100 to 102 atoms): 665 to 1,990 s each on 16 vCPUs (AMD EPYC, Intel Xeon).", "r²SCAN+rVV10 elastic constants in VASP, 6 runs (97 to 102 atoms): 1,460 to 2,366 s each on 16 vCPUs (AMD EPYC, Intel Xeon).", "HSE06 levels in VASP, 4 runs (100 to 102 atoms): 276 to 429 s each on 16 vCPUs (AMD EPYC, Intel Xeon).", "r²SCAN optical spectrum in VASP, 4 runs (100 to 102 atoms): 751 to 1,118 s each on 16 vCPUs (AMD EPYC, Intel Xeon)."]}